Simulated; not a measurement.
{"formula": "Ra2HgF6", "space_group": "Immm", "property": "relaxed structure and formation energy", "method": {"name": "r²SCAN", "program": "dft", "known_error": "On oxides and halides in our tests, it missed measured formation enthalpies by 0.07 eV per atom and volumes by 1% on average."}, "notes": ["A learned potential took the relaxation's first steps, and DFT finished it. No distortion of lower symmetry was looked for, except any that an order of spins or orbitals brings, so the crystal may be unstable against one.", "The values with spin–orbit coupling rest on a further run, with no atom moved. All the others leave it out.", "The hull is built from a list of measured and predicted phases of these elements, in the same method. Most of those were relaxed by a learned potential and then loosely by DFT, which in a few left the potential's cell as it was.", "A label such as F1 counts that element's sites, in the structure's order.", "The formation energy is relative to bcc Ra, solid Hg and F₂ molecules.", "Our list of phases has no other structure of this formula, so none was compared.", "Nearly all the compounds of Ra from which the hull is built are copies of like elements' compounds, so a missing competing phase is likelier than usual.", "Radium has no stable isotope, so this crystal is radioactive.", "The gap of a halide in r²SCAN is typically 25 to 35% too narrow, by our tests.", "With spin–orbit coupling a gap in r²SCAN is usually too narrow, so it needn't be nearer the real one than the gap without."], "values": {"formation_energy_eV_per_atom": -3.201, "energy_above_hull_meV_per_atom": 51, "cohesive_energy_eV_per_atom": 4.16, "band_gap_eV": 3.55, "gap_is_direct": false, "least_direct_gap_eV": 3.59, "density_g_per_cm3": 7.44, "volume_Å3_per_atom": 19.01, "magnetic_order": "none", "formation_energy_with_spin_orbit_eV_per_atom": -3.192, "band_gap_with_spin_orbit_eV": 3.41, "least_direct_gap_with_spin_orbit_eV": 3.43, "dimensions_of_bonding": 3, "is_polar": false, "nearest_neighbours_Å": {"Hg–F": 2.4, "Ra–F": 2.69}, "neighbours": {"Ra": "8 F (2 at 2.69, 4 at 2.73 and 2 at 2.78 Å) [RaF₈ cube]", "Hg": "8 F (4 at 2.40 and 4 at 2.57 Å) [HgF₈ cube]", "F1": "2 Hg at 2.57 Å and 2 Ra at 2.69 Å", "F2": "1 Hg at 2.40 Å and 3 Ra (2 at 2.73 and 1 at 2.78 Å)"}, "lowest_mixture_of_other_formulas": [{"formula": "RaF2", "space_group": "Fm-3m", "share_of_atoms": 0.667, "formation_energy_eV_per_atom": -4.072}, {"formula": "HgF2", "space_group": "Fm-3m", "share_of_atoms": 0.333, "formation_energy_eV_per_atom": -1.614, "structure_is_from": "the Materials Project"}], "energy_above_that_mixture_meV_per_atom": 51}, "structure": {"cell": {"a": 4.369, "b": 6.126, "c": 12.785}, "sites": [["Ra", "4i", 0, 0, 0.3378], ["Hg", "2a", 0, 0, 0], ["F", "4h", 0, 0.2793, 0.5], ["F", "8l", 0, 0.2325, 0.1513]], "relaxed_in": "r²SCAN", "before_relaxation": {"source": "a guess, made by putting other elements into another crystal's structure, with its cell estimated from like compounds, by learned potentials and a fit to DFT's volumes", "space_group": "Immm", "cell": {"a": 4.388, "b": 6.107, "c": 12.965}, "sites": [["Ra", "4i", 0, 0, 0.339], ["Hg", "2a", 0, 0, 0], ["F", "4h", 0, 0.2648, 0.5], ["F", "8l", 0, 0.2496, 0.1681]]}}, "notes_on_the_results": {"notes": ["Through its 8 F, Ra shares edges with 7 Ra and 5 Hg. Through its 8 F, Hg shares edges with 10 Ra and 2 Hg.", "No moments survive from a start with parallel spins.", "The band gap is indirect, from the zone-boundary point k = (0.5, 0, 0.5) to Γ. The least direct gap lies at Γ. Here k is in the reciprocal axes of the conventional cell."]}, "run_times": {"relaxation_and_ground_state": ["The learned potential PET-MAD, first guess at the structure, which DFT may not use (9 atoms): 10 s on 4 vCPUs (AMD EPYC).", "r²SCAN single point, 2 runs (9 atoms, 48 k-points): 12 s and 32 s (spin-polarised) on 4 vCPUs (Intel Xeon).", "r²SCAN relaxation (9 atoms, 48 k-points, 11 steps): 97 s on 4 vCPUs (Intel Xeon).", "r²SCAN relaxation (9 atoms, 240 k-points, 2 steps): 11 s on 16 vCPUs (Intel Xeon).", "r²SCAN single point with band energies, 2 runs (9 atoms, 48 k-points): 17 s (bands at 21 k-points) and 25 s (bands at 78 k-points) on 4 vCPUs (Intel Xeon).", "r²SCAN+SOC single point with band energies (9 atoms, 48 k-points, bands at 9 k-points): 98 s on 4 vCPUs (Intel Xeon).", "r²SCAN+SOC single point with band energies (9 atoms, 48 k-points, with a search for the band edges over many further k-points): 1.9 min on 16 vCPUs (Intel Xeon).", "Together these used 53 vCPU-minutes."]}}